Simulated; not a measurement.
{"formula": "Pd4InSi", "space_group": "Pnma", "property": "relaxed structure and formation energy", "method": {"name": "r²SCAN", "program": "dft", "known_error": "On alloys and other crystals with few anions or none in our tests, it missed measured formation enthalpies by 0.05 eV per atom and volumes by 1.5% on average. Its competing phases and elements may have used any of our builds. Put on one zero, their energies agreed within 0.13 meV per atom in nine of ten, but about one magnetic run in fifty ended in another state."}, "notes": ["A learned potential took the relaxation's first steps, and DFT finished it. No distortion of lower symmetry was looked for, except any that an order of spins or orbitals brings, so the crystal may be unstable against one.", "The hull is built from a list of measured and predicted phases of these elements, in the same method. Most of those were relaxed by a learned potential and then loosely by DFT, which in a few left the potential's cell as it was.", "In our tests the cohesive energies of 22 transition metals missed by 0.4 eV per atom on average, and a compound carries its elements' errors in proportion.", "The states at the Fermi level are averaged over about 0.1 eV.", "A label such as Pd1 counts that element's sites, in the structure's order.", "The formation energy is relative to fcc Pd (ferromagnetic in r²SCAN, unlike the real metal; the moments lower that metal by about 10 meV per Pd atom), tetragonal In and diamond Si.", "Our list of phases has no other structure of this formula, so none was compared."], "structure": {"cell": {"a": 6.852, "b": 3.461, "c": 15.864}, "sites": [["Pd", "4c", 0.002, 0.25, 0.065], ["Pd", "4c", 0.0614, 0.25, 0.7969], ["Pd", "4c", 0.1261, 0.25, 0.355], ["Pd", "4c", 0.1351, 0.25, 0.5448], ["In", "4c", 0.2536, 0.25, 0.1907], ["Si", "4c", 0.2483, 0.25, 0.9448]], "relaxed_in": "r²SCAN", "before_relaxation": {"source": "a calculated one from the Alexandria database", "space_group": "Pnma", "cell": {"a": 6.93, "b": 3.441, "c": 16.185}, "sites": [["Pd", "4c", 0.004, 0.25, 0.0652], ["Pd", "4c", 0.0604, 0.25, 0.797], ["Pd", "4c", 0.1275, 0.25, 0.3542], ["Pd", "4c", 0.1347, 0.25, 0.545], ["In", "4c", 0.255, 0.25, 0.1903], ["Si", "4c", 0.248, 0.25, 0.9449]]}}, "values": {"formation_energy_eV_per_atom": -0.616, "energy_above_hull_meV_per_atom": 13, "cohesive_energy_eV_per_atom": 4.53, "band_gap_eV": 0.0, "states_at_fermi_level_per_eV_per_atom": 0.31, "unenhanced_sommerfeld_coefficient_mJ_per_K2_per_mol_of_atoms": 0.73, "density_g_per_cm3": 10.04, "volume_Å3_per_atom": 15.68, "magnetic_order": "none", "dimensions_of_bonding": 3, "is_polar": false, "nearest_neighbours_Å": {"Pd–Si": 2.4, "Pd–In": 2.64}, "neighbours": {"Pd1": "3 Si (2 at 2.44 and 1 at 2.55 Å), 1 In at 2.64 Å and 8 Pd at 2.69 to 3.06 Å", "Pd2": "1 Si at 2.67 Å, 4 In (2 at 2.73 and 2 at 2.77 Å) and 6 Pd (2 at 2.83, 2 at 2.90 and 2 at 3.23 Å)", "Pd3": "2 Si at 2.40 Å (92° apart), 2 In at 2.65 and 2.75 Å and 8 Pd at 2.87 to 3.23 Å", "Pd4": "3 Si (2 at 2.48 and 1 at 2.66 Å), 8 Pd at 2.91 to 3.06 Å and 2 In at 2.99 Å", "In": "9 Pd at 2.64 to 2.99 Å", "Si": "9 Pd at 2.40 to 2.67 Å"}, "shortest_distances_of_other_pairs_Å": {"In–In": 3.46, "Si–Si": 3.46, "In–Si": 3.9}, "lowest_mixture_of_other_formulas": [{"formula": "Pd5InSi", "space_group": "P4/mmm", "share_of_atoms": 0.417, "formation_energy_eV_per_atom": -0.613, "structure_is_by_analogy": true}, {"formula": "Pd2Si", "space_group": "P-62m", "share_of_atoms": 0.321, "formation_energy_eV_per_atom": -0.683, "structure_is_from": "the Materials Project"}, {"formula": "Pd13In9", "space_group": "P-3m1", "share_of_atoms": 0.262, "formation_energy_eV_per_atom": -0.588, "structure_is_by_analogy": true}], "energy_above_that_mixture_meV_per_atom": 13}, "notes_on_the_results": {"notes": ["The relaxed crystal is itself among the listed phases, one from Alexandria.", "No lower state came from starting with parallel spins."]}, "run_times": {"relaxation_and_ground_state": ["The learned potential PET-MAD, first guess at the structure, which DFT may not use (24 atoms): 15 s on 4 vCPUs (Intel Xeon).", "r²SCAN single point, 5 runs (24 atoms): from 24 s (100 k-points, light settings) to 67 s (224 k-points) on 4 vCPUs, summing to 3.6 min.", "r²SCAN relaxation (24 atoms, 108 k-points, 6 steps): 70 s on 4 vCPUs (Intel Xeon Platinum 8488C).", "r²SCAN relaxation (24 atoms, 224 k-points, 5 steps): 43 s on 16 vCPUs (AMD EPYC).", "r²SCAN single point with band energies (24 atoms, 140 k-points, bands at 142 k-points): 2.5 min on 4 vCPUs (Intel Xeon 6975P-C).", "Together these used 42 vCPU-minutes."]}}